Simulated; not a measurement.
{"formula": "K4La3PuTe8", "space_group": "R-3m", "property": "band gap", "method": {"name": "HSE06, without phonons or spin–orbit coupling", "program": "dft", "known_error": "We have no test on such magnets, and in our tests on four magnetic dioxides of actinides HSE06 missed the measured gap by 0.3 eV on average."}, "notes": ["Whether the gap is direct is left open, since the calculated cell is nearly 4 copies of a smaller one, whose bands it folds together.", "HSE06 with spin–orbit coupling isn't set up here for magnets.", "Spin–orbit coupling, which is left out, splits a partly filled f shell, and may change this gap markedly.", "The remaining notes are on the crystal's structure and ground state.", "A partly filled 5f shell has several states in r²SCAN, and a calculation can end in one that is up to 0.1 eV per atom above the lowest, with another gap and another ranking of the magnetic orders.", "r²SCAN+rVV10 can choose the wrong magnetic order, or give one to a crystal that really has none."], "caution": "The crystal's structure or ground state is in some doubt; see the notes after the results.", "values": {"band_gap_eV": 1.91, "gap_type": null, "least_direct_gap_eV": null, "band_gap_with_spin_orbit_eV": null}, "structure": {"cell": {"a": 9.323, "c": 24.19}, "sites": [["K", "3a", 0, 0, 0], ["K", "9e", 0.5, 0, 0], ["La", "9d", 0.5, 0, 0.5], ["Pu", "3b", 0, 0, 0.5], ["Te", "6c", 0, 0, 0.2406], ["Te", "18h", 0.164, 0.836, 0.5727]], "relaxed_in": "r²SCAN+rVV10", "starting_structure": "a calculated one from the Alexandria database"}, "ground_state": {"method": "r²SCAN+rVV10", "program": "dft", "energy_above_hull_meV_per_atom": 1, "band_gap_eV": 0.85, "band_gap_with_spin_orbit_eV": 0.79, "magnetic_order": "ferromagnetic", "kind_of_order_is_decided_in_this_method": false}, "notes_on_the_results": {"notes": ["The remaining notes are on the crystal's structure and ground state.", "The ground state's moments on plutonium are the spins alone, without the orbital moments that spin–orbit coupling brings. The real moments on plutonium, and their order, may be quite different, or they may vanish."]}, "run_times": {"this_property": ["HSE06 single point with band energies, 2 runs (16 atoms, 16 k-points, bands at 3 k-points, spin-polarised): 14 to 15 min each on 32 vCPUs (Intel Xeon).", "PBEsol+U single point, 2 runs (16 atoms, 9 k-points, spin-polarised): 29 to 53 s each on 4 vCPUs (Intel Xeon).", "PBEsol+U single point (16 atoms, 9 k-points, spin-polarised): 69 s on 16 vCPUs (Intel Xeon).", "PBEsol+U search for the lowest filling of the orbitals (16 atoms, 9 k-points, spin-polarised, light settings): 86 s on 4 vCPUs (Intel Xeon).", "Together these used 16 vCPU-hours."]}}